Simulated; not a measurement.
{"material": "amorphous Ga₀.₆P₀.₄O₁.₉ on GaN", "family": "amorphous insulators on GaN and silicon carbide", "design": {"channel": "GaN", "host": "Ga", "guest": "P", "share": 0.4, "nitrogen": 0}, "what": "one cell of amorphous Ga₀.₆P₀.₄O₁.₉", "formula": "Ga24O76P16", "method": "Quenched from the melt with the learned potential PET-MAD, which also gave the vibrations, and relaxed with its cell in r²SCAN (our DFT code). The gap with vibrations is from one snapshot, so its difference from the gap at rest is noisy. A gap is at Γ. It passes over one filled level for every 20 anions, and up to as many empty ones that are spread over fewer than ten atoms. The optical permittivity is from r²SCAN in VASP.", "check_against_measurements": {"summary": "Barriers for holes were compared with 18 photoemission values from three groups, mostly of simple oxides on GaN. A change of insulator within one group's values was 0.63 eV off, against 1.03 eV for predicting no change, but among the metal oxides alone it was hardly better than predicting no change. Barriers for electrons failed the same check (1.6 eV off, no better than no change), and oxynitrides, the interface's own dipole and the other properties are unchecked.", "properties": {"barrier for holes": {"bar": "missed, with an error in a change of 0.63 eV, where 0.5 was allowed and predicting no change gives 1.03", "least_change_taken_as_resolved": "0.65 eV"}}, "failed": {"barrier for electrons": "an error in a change of 1.63 eV, against a bar of 0.50 and 1.60 for predicting no change"}}, "known_limit": "Against 12 measured cases on GaN and SiC, ten of this method's conduction edges were within about 0.8 eV, as often high as low. MgO's was about 3 eV too low, and that of an oxide of Al and Ti 1.5 eV too high. So a change in the barrier for electrons between insulators was no better than predicting none.", "caveats": ["By our own rule, a cell is partly crystallised if its cations' strongest Bragg peak is over half a perfect crystal's. Glassy ones have 0.15 to 0.4 of it, and some lie between.", "The hybrid's gaps of these glasses can miss those of real films by about 2 eV either way. Silica's is 9.9 eV against a measured 8.9 (Afanas'ev and Stesmans, 2000), and MgO's barriers on GaN are 2.3 eV for holes and 0.1 for electrons, against a measured 1.2 and 2.8 (Supardan and colleagues, 2019)."], "quench_ps": 14.1, "partly_crystallised": false, "density_g_cm3": 3.176, "optical_permittivity_zz": 2.404, "gap_ev": {"r2scan": 3.967, "hse06": 5.123, "dielectric_dependent_pbe0": 7.599, "dielectric_dependent_pbe0_with_vibrations": 7.378}, "cations": {"Ga": {"anions_around": 4.125, "median_bond_angstrom": 1.844}, "P": {"anions_around": 4.0, "median_bond_angstrom": 1.535}}, "largest_force_left_ev_angstrom": 0.029, "structure_from_learned_potential": {"lattice_angstrom": [[12.111, 0.0, 0.0], [0.0, 12.111, 0.0], [0.0, 0.0, 12.111]], "sites_fractional": [["O", 0.088, 0.0554, 0.8666], ["P", 0.6891, 0.3107, 0.4352], ["O", 0.1832, 0.138, 0.508], ["Ga", 0.9933, 0.1382, 0.3159], ["Ga", 0.3474, 0.7816, 0.9542], ["O", 0.9061, 0.599, 0.3882], ["O", 0.9747, 0.6759, 0.6928], ["Ga", 0.9615, 0.726, 0.4357], ["Ga", 0.5341, 0.2084, 0.5299], ["O", 0.3032, 0.1595, 0.9386], ["O", 0.5829, 0.4486, 0.7081], ["O", 0.3087, 0.6932, 0.0652], ["O", 0.1677, 0.8363, 0.7167], ["O", 0.535, 0.6734, 0.6254], ["P", 0.2858, 0.2129, 0.0504], ["O", 0.8834, 0.7828, 0.9767], ["O", 0.3515, 0.9988, 0.3594], ["P", 0.5786, 0.8877, 0.9714], ["O", 0.9165, 0.9498, 0.8119], ["O", 0.0825, 0.2851, 0.6095], ["O", 0.5359, 0.0078, 0.9631], ["P", 0.8625, 0.7109, 0.6488], ["O", 0.7878, 0.7663, 0.7332], ["Ga", 0.8095, 0.2325, 0.7734], ["O", 0.9185, 0.1845, 0.1936], ["O", 0.2178, 0.3359, 0.46], ["Ga", 0.6519, 0.9723, 0.1853], ["Ga", 0.9791, 0.4974, 0.1479], ["O", 0.3485, 0.6503, 0.8251], ["P", 0.1716, 0.0412, 0.1713], ["O", 0.2305, 0.5349, 0.4052], ["Ga", 0.6592, 0.4482, 0.8493], ["P", 0.3031, 0.4345, 0.4241], ["O", 0.0705, 0.6933, 0.9862], ["O", 0.5274, 0.024, 0.2544], ["Ga", 0.1282, 0.6986, 0.6596], ["O", 0.9154, 0.8198, 0.3304], ["O", 0.3498, 0.4022, 0.3127], ["O", 0.4443, 0.2556, 0.6331], ["O", 0.1388, 0.0928, 0.284], ["P", 0.1291, 0.2496, 0.4941], ["O", 0.6836, 0.8892, 0.9003], ["P", 0.9782, 0.3621, 0.6466], ["O", 0.796, 0.3718, 0.8471], ["Ga", 0.1699, 0.6684, 0.1], ["O", 0.0331, 0.2484, 0.4132], ["Ga", 0.2396, 0.679, 0.453], ["P", 0.9448, 0.6739, 0.9896], ["O", 0.2652, 0.0218, 0.7339], ["O", 0.6881, 0.231, 0.5356], ["O", 0.1324, 0.901, 0.3733], ["O", 0.5796, 0.221, 0.0394], ["P", 0.6209, 0.335, 0.071], ["Ga", 0.2266, 0.006, 0.4432], ["O", 0.1778, 0.2794, 0.0523], ["O", 0.915, 0.0237, 0.3728], ["O", 0.754, 0.2599, 0.3387], ["O", 0.8685, 0.3018, 0.6429], ["O", 0.0985, 0.7105, 0.5032], ["Ga", 0.1526, 0.4248, 0.018], ["O", 0.7912, 0.6036, 0.6139], ["O", 0.3776, 0.8524, 0.7184], ["O", 0.335, 0.4615, 0.7405], ["O", 0.2475, 0.4917, 0.9229], ["O", 0.7297, 0.0637, 0.088], ["O", 0.9039, 0.1005, 0.9547], ["O", 0.2854, 0.7688, 0.3356], ["O", 0.2748, 0.1102, 0.1346], ["O", 0.7424, 0.9333, 0.3002], ["Ga", 0.4448, 0.3099, 0.2397], ["Ga", 0.6416, 0.6029, 0.6952], ["Ga", 0.8183, 0.8447, 0.8573], ["O", 0.5672, 0.3718, 0.1807], ["O", 0.4965, 0.8024, 0.9284], ["O", 0.605, 0.8612, 0.0938], ["O", 0.0124, 0.3984, 0.762], ["O", 0.6936, 0.1588, 0.8257], ["O", 0.8747, 0.7847, 0.5483], ["Ga", 0.4468, 0.4018, 0.6551], ["P", 0.9654, 0.0601, 0.8502], ["Ga", 0.8283, 0.3087, 0.2156], ["P", 0.1891, 0.8332, 0.2829], ["O", 0.922, 0.4147, 0.2513], ["O", 0.115, 0.7528, 0.2216], ["O", 0.4106, 0.1849, 0.3127], ["O", 0.1636, 0.5823, 0.7574], ["O", 0.5916, 0.4175, 0.98], ["O", 0.9102, 0.5971, 0.8946], ["O", 0.0821, 0.0405, 0.09], ["O", 0.9123, 0.6248, 0.1028], ["O", 0.7337, 0.4253, 0.4645], ["O", 0.3861, 0.4489, 0.5151], ["O", 0.9999, 0.4169, 0.0056], ["Ga", 0.4057, 0.7083, 0.6827], ["Ga", 0.8864, 0.0689, 0.097], ["Ga", 0.9238, 0.4484, 0.8785], ["P", 0.4545, 0.0705, 0.345], ["O", 0.2689, 0.9184, 0.5561], ["O", 0.2861, 0.6754, 0.5945], ["O", 0.3764, 0.2829, 0.0988], ["O", 0.9382, 0.1503, 0.7655], ["O", 0.5143, 0.0781, 0.457], ["O", 0.7475, 0.334, 0.0902], ["O", 0.9766, 0.4538, 0.5611], ["Ga", 0.6498, 0.112, 0.9589], ["Ga", 0.2362, 0.0284, 0.8831], ["O", 0.1342, 0.5217, 0.1379], ["O", 0.9097, 0.9455, 0.178], ["Ga", 0.8523, 0.5124, 0.4902], ["P", 0.2684, 0.9072, 0.6821], ["P", 0.2717, 0.5451, 0.8102], ["P", 0.8694, 0.9295, 0.2974], ["O", 0.2279, 0.9237, 0.1943], ["O", 0.5636, 0.3166, 0.4083], ["O", 0.27, 0.9061, 0.9543], ["O", 0.6853, 0.5925, 0.8351]]}, "structure_after_r2scan": {"lattice_angstrom": [[11.852, -0.126, -0.047], [-0.126, 12.247, -0.165], [-0.047, -0.165, 12.198]], "sites_fractional": [["O", 0.0958, 0.0735, 0.8738], ["P", 0.6887, 0.3123, 0.4319], ["O", 0.1888, 0.1421, 0.504], ["Ga", 0.9899, 0.135, 0.3205], ["Ga", 0.3447, 0.7836, 0.9496], ["O", 0.9027, 0.5971, 0.3931], ["O", 0.975, 0.6859, 0.6937], ["Ga", 0.9533, 0.7295, 0.4342], ["Ga", 0.528, 0.2091, 0.5265], ["O", 0.3178, 0.1567, 0.9449], ["O", 0.5828, 0.4463, 0.7116], ["O", 0.3111, 0.7023, 0.0641], ["O", 0.1697, 0.8402, 0.713], ["O", 0.5363, 0.6692, 0.6334], ["P", 0.2932, 0.21, 0.0555], ["O", 0.8713, 0.7671, 0.9791], ["O", 0.3488, 0.996, 0.3557], ["P", 0.5776, 0.891, 0.9677], ["O", 0.9331, 0.9419, 0.8335], ["O", 0.0883, 0.2867, 0.6091], ["O", 0.5332, 0.0081, 0.9607], ["P", 0.8597, 0.7146, 0.6502], ["O", 0.7846, 0.7689, 0.7355], ["Ga", 0.8093, 0.2249, 0.7726], ["O", 0.92, 0.1807, 0.1979], ["O", 0.2208, 0.3397, 0.4602], ["Ga", 0.6474, 0.977, 0.1813], ["Ga", 0.9835, 0.4918, 0.1443], ["O", 0.3436, 0.6586, 0.8223], ["P", 0.1664, 0.0369, 0.172], ["O", 0.2308, 0.5355, 0.4054], ["Ga", 0.66, 0.4462, 0.8529], ["P", 0.3062, 0.4391, 0.4247], ["O", 0.0682, 0.6954, 0.9886], ["O", 0.5218, 0.0358, 0.2452], ["Ga", 0.1289, 0.7025, 0.6544], ["O", 0.8987, 0.8182, 0.3318], ["O", 0.3555, 0.405, 0.3157], ["O", 0.4343, 0.2608, 0.6239], ["O", 0.1365, 0.0881, 0.2853], ["P", 0.1332, 0.2512, 0.4932], ["O", 0.688, 0.8963, 0.9023], ["P", 0.9802, 0.3572, 0.6482], ["O", 0.7948, 0.3653, 0.8452], ["Ga", 0.1713, 0.6681, 0.0981], ["O", 0.0327, 0.2474, 0.4151], ["Ga", 0.2373, 0.6811, 0.4486], ["P", 0.9417, 0.6652, 0.9889], ["O", 0.2697, 0.025, 0.7341], ["O", 0.6839, 0.237, 0.5314], ["O", 0.1263, 0.8995, 0.3714], ["O", 0.5837, 0.2229, 0.0351], ["P", 0.6276, 0.3351, 0.0724], ["Ga", 0.2235, 0.0068, 0.441], ["O", 0.1869, 0.2796, 0.0489], ["O", 0.9116, 0.0206, 0.3757], ["O", 0.758, 0.2618, 0.339], ["O", 0.8717, 0.2899, 0.6441], ["O", 0.0949, 0.7138, 0.4991], ["Ga", 0.1597, 0.422, 0.016], ["O", 0.7895, 0.6043, 0.6178], ["O", 0.3836, 0.8593, 0.7096], ["O", 0.3336, 0.4675, 0.7403], ["O", 0.2398, 0.5021, 0.9176], ["O", 0.7308, 0.0647, 0.0877], ["O", 0.905, 0.1063, 0.958], ["O", 0.2828, 0.771, 0.3337], ["O", 0.2694, 0.1059, 0.1324], ["O", 0.7306, 0.9368, 0.3002], ["Ga", 0.4573, 0.3092, 0.2556], ["Ga", 0.6418, 0.5992, 0.7034], ["Ga", 0.8219, 0.8416, 0.8632], ["O", 0.5771, 0.3692, 0.1839], ["O", 0.4963, 0.8047, 0.9184], ["O", 0.5996, 0.8644, 0.0891], ["O", 0.0167, 0.3925, 0.7637], ["O", 0.6904, 0.1525, 0.8235], ["O", 0.8681, 0.7851, 0.5502], ["Ga", 0.4434, 0.4052, 0.6537], ["P", 0.9701, 0.0612, 0.8575], ["Ga", 0.8355, 0.3068, 0.2164], ["P", 0.1842, 0.8319, 0.2817], ["O", 0.9351, 0.4117, 0.2512], ["O", 0.1092, 0.7488, 0.2203], ["O", 0.4005, 0.1853, 0.3184], ["O", 0.1592, 0.585, 0.7482], ["O", 0.598, 0.4187, 0.9861], ["O", 0.9157, 0.5873, 0.8907], ["O", 0.0721, 0.0342, 0.0926], ["O", 0.9099, 0.6121, 0.0982], ["O", 0.7303, 0.4272, 0.4644], ["O", 0.3904, 0.4581, 0.5165], ["O", 0.0034, 0.4084, 0.0048], ["Ga", 0.4056, 0.7139, 0.6821], ["Ga", 0.8926, 0.0649, 0.098], ["Ga", 0.9269, 0.4404, 0.8795], ["P", 0.45, 0.0733, 0.341], ["O", 0.2672, 0.9248, 0.5537], ["O", 0.285, 0.6805, 0.59], ["O", 0.3843, 0.2754, 0.1137], ["O", 0.9336, 0.1354, 0.765], ["O", 0.5168, 0.0799, 0.4501], ["O", 0.7575, 0.3341, 0.0901], ["O", 0.9737, 0.4491, 0.5673], ["Ga", 0.6521, 0.1113, 0.9583], ["Ga", 0.2437, 0.0304, 0.8827], ["O", 0.1411, 0.5225, 0.1333], ["O", 0.901, 0.9424, 0.1807], ["Ga", 0.8528, 0.5137, 0.4966], ["P", 0.2712, 0.9122, 0.6782], ["P", 0.2667, 0.5511, 0.8059], ["P", 0.8598, 0.9284, 0.2986], ["O", 0.221, 0.9208, 0.1925], ["O", 0.5606, 0.3143, 0.3995], ["O", 0.2676, 0.9063, 0.9485], ["O", 0.6876, 0.5898, 0.842]]}, "run_times": ["r²SCAN and HSE06 on the channel's crystal in our DFT code (4 atoms): 11 s on 16 vCPUs (Intel Xeon).", "melt, quench and vibrations of the glass with PET-MAD, 6 runs (116 atoms): 2,805 to 2,894 s each on 4 vCPUs (AMD EPYC).", "r²SCAN relaxation of the glass in our DFT code, 6 runs (116 atoms): 297 to 916 s each on 16 vCPUs (AMD EPYC, Intel Xeon).", "levels of the glass in our DFT code, once with HSE06 and twice with dielectric-dependent PBE0, 6 runs (116 atoms): 390 to 702 s each on 16 vCPUs (AMD EPYC, Intel Xeon).", "melt and quench of the insulator on the channel with PET-MAD, 10 runs (299 atoms): 744 to 16,511 s each on 16 vCPUs (AMD EPYC, Intel Xeon).", "r²SCAN relaxation of the stack in our DFT code, 10 runs (389 atoms): 490 to 1,019 s each on 16 vCPUs (AMD EPYC, Intel Xeon)."]}